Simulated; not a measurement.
{"formula": "Cu3MgV4O14", "space_group": "P1", "property": "band gap and magnetic moments under pressure", "method": {"name": "r²SCAN, from cells of slightly less and more volume with the shape and atoms relaxed, at 0 K", "program": "dft", "known_error": "In our tests of r²SCAN on nine mostly stiff crystals without moments, the gap's dE/d ln V was on average 1.0 eV from the measured one and its dE/dP 7 meV per GPa, though a soft crystal's error per GPa can be many times that, and those tests say nothing of a magnet's slopes."}, "notes": ["The remaining notes are on the crystal's structure and ground state.", "r²SCAN can choose the wrong magnetic order, or give one to a crystal that really has none."], "caution": "The crystal's structure or ground state is in some doubt; see the notes after the results.", "values": {"gap_slope_with_pressure_meV_per_GPa": null, "gap_slope_with_log_volume_eV": null, "least_direct_gap_slope_with_log_volume_eV": null, "log_moment_slope_with_log_volume": null, "hydrostatic_bulk_modulus_GPa": null}, "structure": {"cell": {"a": 5.527, "b": 5.597, "c": 10.099, "alpha": 104.09, "beta": 103.53, "gamma": 92.44}, "sites": [["Cu", "1a", 0, 0, 0], ["Cu", "1a", 0.15, 0.8525, 0.5014], ["Cu", "1a", 0.6239, 0.6094, 0.5285], ["Mg", "1a", 0.7969, 0.4965, 0.0368], ["V", "1a", 0.3793, 0.7779, 0.225], ["V", "1a", 0.3805, 0.6789, 0.7998], ["V", "1a", 0.8403, 0.2293, 0.3022], ["V", "1a", 0.9393, 0.2286, 0.7272], ["O", "1a", 0.0335, 0.0627, 0.3846], ["O", "1a", 0.0856, 0.7641, 0.1162], ["O", "1a", 0.1998, 0.8654, 0.8763], ["O", "1a", 0.2519, 0.3666, 0.7684], ["O", "1a", 0.3759, 0.7174, 0.3856], ["O", "1a", 0.3906, 0.7378, 0.6382], ["O", "1a", 0.5308, 0.077, 0.2566], ["O", "1a", 0.5354, 0.5737, 0.1427], ["O", "1a", 0.6651, 0.7148, 0.9097], ["O", "1a", 0.7506, 0.4035, 0.6487], ["O", "1a", 0.8476, 0.5146, 0.4099], ["O", "1a", 0.8651, 0.2198, 0.8845], ["O", "1a", 0.9222, 0.2493, 0.1499], ["O", "1a", 0.9178, 0.9437, 0.6154]], "relaxed_in": "r²SCAN", "starting_structure": "a calculated one from the Materials Project"}, "ground_state": {"method": "r²SCAN", "program": "dft", "energy_above_hull_meV_per_atom": 4, "band_gap_eV": 1.35, "magnetic_order": "ferrimagnetic"}, "notes_on_the_results": {"notes": ["Under pressure the structure rearranges, with atoms moving by up to 0.14 Å, so the numbers that follow may be far off, and don't count as results. With 2% less and more volume (steps of 0.02 in ln V), and the shape and atoms relaxed, in the same magnetic order, the pressure changes by +1.21 and −1.25 GPa, which is a bulk modulus of 61.5 GPa. Each 1% of volume changes a by 0.44%, b by 0.36% and c by 0.15%, and the angles too. The r²SCAN gap changes by −39 meV when squeezed and by +55 meV when stretched. Those make no single slope. The squeezed side alone gives a dE/d ln V of 1.97 eV and the stretched side 2.76, and neither counts as a result. The least direct gap changes by −50 meV when squeezed and by +56 meV when stretched, so its dE/d ln V is 2.65 eV and its dE/dP is −43.2 meV per GPa. The integral of the spin density's size, which is 0.13 μB per atom, changes by −0.11% when squeezed and by +0.07% when stretched, so d ln m/d ln V is 0.04. The net moment doesn't change.", "The remaining notes are on the crystal's structure and ground state.", "Without a U, the gap in r²SCAN of a compound with moments on an open d shell can be several times too narrow."]}, "run_times": {"this_property": ["r²SCAN relaxation in a fixed cell, 11 runs (22 atoms, 168 k-points, spin-polarised): from 98 s (2 steps) to 3.7 min (5 steps) on 16 vCPUs (AMD EPYC), summing to 35 min.", "r²SCAN single point with band energies, 3 runs (22 atoms, 168 k-points, spin-polarised): from 68 s (bands at 68 k-points) to 95 s (bands at 98 k-points) on 16 vCPUs (AMD EPYC), summing to 4.2 min.", "Together these used 10 vCPU-hours."]}}